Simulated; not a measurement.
{"film": "TaN", "face": "ε-TaN(10-11)", "precursor": "Ta((CH3)3CN)(N(CH3)2)3", "co_reactants": ["(CH3)2NNH2"], "abbreviations": {"tmm": "trimethylenemethane, C4H6"}, "about": "A calculated cycle of thermal atomic layer deposition (ALD), in growth on one face of the film itself, so it says nothing of nucleation on another material. Its values are calculated, and use a measurement only where they say so. The precursor and the process may never have been tried, and volatility wasn't calculated. * marks an adsorbed species, (g) a gas and (s) a solid. Formulas show which atoms are joined, and no multiple bonds.", "caveat": "In rev-vdW-DF2's tests of this slab with Cl, CO and an adatom, a finer k-mesh than the energies' moved an energy of adsorption by up to 0.02 eV (0.7%), a wider cell (where the site was the same) by 0.006 eV (0.3%), and more held layers by 0.03 eV (1.1%), where the percentages are of those energies' mean size. Vibrations are taken on a rigid slab, so by the reduced mass the stretch of a bond to one of its N, other than H's, can be a quarter or more too low. The film is taken to be this form of the crystal, though it may grow in another, or be amorphous.", "series": ["Thermal ALD on ε-TaN(10-11) with (CH3)2NNH2, in which the metal's precursor changes", "Thermal ALD on ε-TaN(10-11) from Ta((CH3)3CN)(N(CH3)2)3, in which the co-reactant changes", "Thermal ALD from Ta((CH3)3CN)(N(CH3)2)3 and (CH3)2NNH2, in which the film or its face changes"], "conditions": "Ta((CH3)3CN)(N(CH3)2)3 at 10 Pa for 2 s, then (CH3)2NNH2 at 100 Pa for 10 s, each followed by 5 s in vacuum.", "method": {"slab": "The slab was cut from the crystal at rev-vdW-DF2's lattice (a = 5.210, c = 2.913 Å), and is 9.2 Å thick, with its lowest 58% of atoms held and N outermost. In rev-vdW-DF2 it had the lowest surface energy of 12 endings with the film's own formula, of 4 low-index faces that aren't polar, each in its smallest cell.", "dft": "Plane-wave PAW DFT in our DFT code. Each adsorbed fragment and each step was calculated alone on a slab about 11 to 14 Å wide. Learned potentials proposed poses and paths, and rev-vdW-DF2 gave the structures and the adsorbates' harmonic vibrations. r²SCAN+rVV10, optB88-vdW and RPBE are single points on those. optB88-vdW is close kin to rev-vdW-DF2, so their agreement shows little. RPBE has no dispersion, and can leave a molecule unbound on those structures, which acts as a false barrier to its landing, so its kinetics means little for bulky precursors.", "network": "The steps were listed by rule: the loss of each ligand, the scissions of small fragments, chosen transfers of H and of ligands, and the ways to volatile products. A step outside that list may be faster. A metal complex or silane that any of our cycles doses is taken only in the pose in which it lands, even where a step makes it on the face. Some have a form that is lower by 0.2 to about 2 eV, so such a step can be far too slow. A larger ligand breaks down only by the one or two routes that a rough search with the learned potential PET-MAD found easiest, and takes H in one order. That choice matters: for one Ru precursor, adding other cycles' carbon fragments cut the growth 7 to 600 times, and the precursor's own deposition thousands of times. On a nitride the metal can also take one NH3, or a fragment of it, which may have fewer H as ligands leave. It keeps that while its other ligands leave in one assumed order. The metal and its N then join a nitride as at a kink, bare or with one adsorbed O, or in the further run with one halogen, and nitrides can grow in every run. No N bridges two adsorbed metal atoms, and the slab's own N can be bonded to, but leaves only by way of the solid. An amine or a hydrazine gives the metal N only by breaking on the face. For crowding, species with only N, H and the metal count as a co-reactant's, whichever reactant brought their N.", "rates": "Harmonic transition-state theory, on the adsorbates' own modes less a saddle's lowest, with those under 50 cm⁻¹ raised to that, and ideal gases with their full entropy. There's no tunnelling, and equivalent paths count once. Diffusion and a molecule's landing in its adsorbed state are assumed to have no barrier. An atom joins or leaves a solid, with no barrier, as a bare adatom. On a flat face a lone one usually lies well above the solid, so the last ligand may leave more easily at a real step or island. A metal atom can also do so with one of the face's O, as at a kink, and in a further run with one halogen. Either can give etching, which may or may not be real. Where DFT's layers of a compound film's own elements, or of Al or Zn, gather into islands, atoms also pass straight between those and the solids, which can speed etching as well as growth, though a step's values are a lone adatom's. Other atoms first have to leave theirs.", "simulation": "Our own mean-field rate equations, with 15 sites a nm² and nothing fitted to measurements, ran from the clean face for up to 100 cycles. Residues can go on building up for thousands, so even a growth that isn't marked as still changing may later fall, or stop. By-products never return, one with a metal, Si or B but no C or H leaves no faster than its vapour pressure in that functional allows (where it isn't also a reactant, and the calculated solids and 100 Pa of O2 can make it up; RPBE's is often many powers of ten above the others', and can give false etching), and the face keeps its structure. In a cycle, residues stay on top and block the face, and a solid that their chemical potentials favour is only noted. The precursor was also run by itself, on the steps that all its cycles on this face share, and once more with its metal's carbides, nitrides, oxides and phosphides free to grow and one atomic layer of the film within reach. Any carbon of its own can also become graphite, with no barrier, in a third such run, and in no other. In those three its own O, and its N except on a nitride, are crowded as its other fragments are. No other solid has a surface of its own, so the model can miss the growth of an oxide that ends a real window. The cycles ended sooner only where they repeated exactly, or were very slow to integrate. Any others are marked as still changing if their deposit varied by over 5% plus 0.005 atoms a nm² in the last 30, unless they swing. A swing's mean can depend on the time steps. The metal and each calculated compound of the film's two elements can grow, with no barrier to nucleation or to mixing, though a bare metal atom reaches a compound only through its pure solid, and one atomic layer of the earlier film can react in each cycle, or in the whole of a reactant's run by itself. Many windows rest on that depth. Bare foreign adatoms that are under 1e-20 a site name no solid, unless the face also holds islands of them, or bare carbon chains.", "crowding": "A fragment's binding weakens as in DFT's layers of it, or of one with the same two or more atoms other than H, and steeply beyond the densest, which a small cell can make too sharp for a large ligand. Any other, and NH3, is raised by the layer's spreading pressure times its van der Waals footprint, and if it's volatile by at most its binding. Any attraction in DFT's layers is left out, unless single atoms gather into islands. A gas with a calculated vapour pressure counts as volatile above 1e-4 Pa, a sharp switch that can itself start or stop the growth. Only this cycle's own layers lend their curves, so another cycle on this face may crowd the same fragment differently. A molecule that may lie on top of the layer takes almost no room, so one that evaporates slowly can pile up past a layer. A metal complex's saddle is raised as its reactants are, and any other by the mean of its two sides. There are no hydrogen bonds between unlike species, so NH3 and H2O are hindered too much. In 5678 of our rev-vdW-DF2 calculations of a fragment or a saddle in a layer of another, made after this rule was chosen, the mean rise was 0.52 eV, and 0.80 eV by this rule, whose mean error was 0.50 eV (77% of the rises' mean size). 40% of those layers were of O, CO, Cl or F, and 75% on pure metals. A full layer can jam, since a step's products need their whole size in it, which can give a false lack of growth. Growth can be very sensitive to those sizes: making one residue 7% smaller cut one cycle's a hundredfold, and giving fragments that differ only in H their own sizes, in place of one, moved some onsets by over 200 K, in several functionals alike. The model also assumes that H crowds only H, that bare metal atoms crowd only each other, that a co-reactant's own O, N, halogen, Si, B, Al or Zn species crowd only each other (but for O beside a halide or oxide precursor), and that all the rest crowd each other. In DFT's layers those groups do crowd each other. The assumption stands in for a real layer's defects and for reactions on top of it, so the groups' amounts can add up to more than a real face holds. One further run has a single group. Where a layer was calculated in two cells, and its lone fragment binds more strongly in the wider one than in the narrower, that gain is left out, as is any smaller repulsion."}, "checks_against_measurements": ["This model missed our pass mark against published processes (70% of each outcome right, and temperatures within 50 K, better than guessing their median and 75% in order). So did an earlier version, whose cases guided its changes. It ran at its own doses, on flat faces, and is fitted to no case, but wasn't built blind to any. Growth counted, self-limited or not, at any temperature that the paper tried, unless one foreign solid stayed favoured. The figures are rev-vdW-DF2's. Its new cases are too few for a pass. Of 6 processes that grew the metal, it grew it in 3, but all of those are just old cases with one more dose. In 6 that grew an oxide or a nitride, it grew no metal, but nothing else either. For 7 precursors, its temperatures of decomposition were a mean 219 K from the published ones (42% of the absolute temperature; +162 K with its sign), or 120 K (23%; +40 K) if their carbon can become graphite, against 85 K for guessing their median. Many of the published ones are only upper bounds, and one is disputed. On the old cases, which are no test of the changes, it grew the metal in 19 of the 24 that did (RPBE in 4, and rev-vdW-DF2 in 2 if every adsorbate crowds every other), and wrongly in 3 of the 11 that didn't. It was off by 78 K (16%; +58 K) in 18 lowest reported temperatures of growth, against 47 K for guessing, and by 267 K (50%; +255 K) in 8 of decomposition, or 126 K (24%; +37 K) with graphite, against 86 K. Temperatures outside 50 to 650 °C count as those ends, and without graphite 9 of the 15 precursors didn't decompose below 650 °C. Most of the processes that grew the metal burn the ligands of Ru, Rh or Ir, and none confirms the model's growth from a chloride, or of a silicide or an aluminide.", "The model also missed our pass mark on published processes for Co, Cu, Ni, Pt, W and four nitrides, with no silicide or aluminide among them. They were listed beforehand, but the model was then changed after runs on closely related cycles, and a few weren't calculated. In rev-vdW-DF2 it grew the metal in 13 of 15 that did (7 if every adsorbate crowds every other, and 4 in RPBE), though two of those were only a Cu precursor's own decomposition. The count stayed at 13 until more of nitrogen's steps were added, which made it 14, but that came after these results had been seen, so the gain is no test. It grew the metal in just 2 of 12 more that had been set aside as poorer tests. It grew a conducting nitride in 2 of 10 that did, and only from 450 °C. Of 28 that gave an oxide, another nitride or nothing, it wrongly grew the conductor in 11 (4 with that crowding), and nothing in 14. With O₂ or O₃ as the only co-reactant, all 12 processes of Co, Cu, Ni and W really gave oxides, but it gave the metal in 7. It was off by a mean 122 K (23% of the absolute temperature; +89 K with its sign) in 11 lowest reported temperatures of growth, most of all on the nitrides, against 79 K for guessing their median. In 11 temperatures of decomposition, many only bounds and none on Cu or Ni, it was off by 264 K (51%; +264 K), or 135 K (26%; +84 K) with graphite, against 66 K. Those figures count as 650 °C the 2 that didn't grow below that, and the 7 that didn't decompose (1 with graphite).", "Against the tabulated enthalpies of 26 whole reactions of 12 precursors (halides, carbonyls and RuO₄), for each molecule of precursor, the mean absolute error was 1.57 eV (47% of the mean size) in rev-vdW-DF2, 1.59 (47%) in r²SCAN+rVV10, 1.94 (57%) in optB88-vdW and 1.76 (52%) in RPBE. Every one was too far uphill in every method, so the methods' spread doesn't show this error. VASP repeated three of them in all but RPBE, and was a further 0.05 to 0.36 eV uphill (2% to 13% of the error). In rev-vdW-DF2, 93 differences between them of over 0.3 eV (5.1 on average) were 15% off, and 95% had the right sign. So rev-vdW-DF2 missed our pass mark (0.5 eV and 15%). For 3 that burn two precursors' ligands, the mean absolute error was 5.53 eV (8.9% of the mean size) in rev-vdW-DF2, 4.46 (7.1%) in r²SCAN+rVV10, 5.67 (9.1%) in optB88-vdW and 4.88 (7.8%) in RPBE. So rev-vdW-DF2 missed our pass mark (the same).", "Against 15 barriers of small molecules on Ru, Rh, Ir and NiAl, derived from measurements (three are those of functionals that match molecular beams, one of them RPBE), the mean absolute error was 0.41 eV (46% of the mean size) in rev-vdW-DF2, 0.50 (55%) in r²SCAN+rVV10, 0.35 (39%) in optB88-vdW and 0.16 (18%) in RPBE. On average rev-vdW-DF2 put the 7 from the gas 0.56 eV (77%) too low, the 5 splittings on the surface 0.29 eV (31%) too low and the 3 recombinations 0.28 eV (22%) too high. In rev-vdW-DF2, 29 differences between them of over 0.2 eV (0.87 on average) were 58% off, and 86% had the right sign. So rev-vdW-DF2 missed our pass mark (0.2 eV and 25%, with differences under 50% off and 85% right in sign). RPBE met it. Trends between faces are barely tested. No measured case had a halogen, a precursor or a large ligand, or was on Mo or a silicide.", "Against 9 binding energies of H, O and small molecules on Ru, Rh and Ir, derived from measurements, the mean absolute error was 0.33 eV (29% of the mean size) in rev-vdW-DF2, 0.49 (43%) in r²SCAN+rVV10, 0.33 (29%) in optB88-vdW and 0.29 (25%) in RPBE. In rev-vdW-DF2, all of them were too strong. RPBE's error is mostly that of NH₃ and two alkanes, which it binds too weakly or not at all. In rev-vdW-DF2, 7 differences between them of over 0.2 eV (0.61 on average) were 25% off, and 100% had the right sign. So rev-vdW-DF2 missed our pass mark (0.2 eV and 25%, with differences under 50% off and 85% right in sign). Trends between faces are barely tested. No measured case had a halogen, a precursor or a large ligand, or was on Mo or a compound."], "this_network": {"fragments": 117, "steps": {"with a saddle": 215, "with no saddle on their lowest proposed path": 3, "with an estimated top": 4, "dropped, since a fragment of theirs falls apart by itself": 1, "left out for want of a value": 4}, "layers": 14, "left_out": ["Ta((CH3)3CNH)N* + H* → TaN* + (CH3)3CNH2*", "Ta((CH3)3CN)(N(CH3)2)3* + H* → Ta((CH3)3CN)(N(CH3)2)2* + HN(CH3)2*", "Ta((CH3)3CN)(NH)* → Ta((CH3)3CN)* + NH*", "Ta((CH3)3CN)N* → Ta((CH3)3CN)* + N*"]}, "how_steps_are_given": "Each functional's list is the reaction energy and the barrier (electronic, in eV), and log10 of the rate constant per second at 200, 300 and 400 °C. All are for the bare face, and count from reactants that lie apart, so crowding changes them. A rate is the constant times each reactant's coverage, and a landing's is for one site at its dose's pressure. The bonds and the prefactor are rev-vdW-DF2's, and the prefactor goes with the electronic barrier at 300 °C. The lists of fastest steps rank only scissions, chosen transfers and desorption, and not additions or most other reverse steps, which may be faster.", "cycle": {"simulation": "rev-vdW-DF2's at 400 °C", "outcome": "no growth of TaN, with solid C favoured", "route": "A closed route for one unit of film, which doesn't run at any useful rate. It's pieced together from the commonest steps in any of that simulation's cycles, with a preference for taking up a co-reactant and for ordinary by-products.", "net": {"reaction": "Ta((CH3)3CN)(N(CH3)2)3(g) + 7 (CH3)2NNH2(g) → TaN(s) + 8 CH3CCH(g) + 17 NH3(g)", "electronic energy, and free energy at 200, 300 and 400 °C with each gas at 1 bar, in eV": {"rev-vdW-DF2": [5.38, -8.75, -11.43, -14.11], "r²SCAN+rVV10": [5.49, -8.64, -11.33, -14.0], "optB88-vdW": [5.25, -8.88, -11.57, -14.24], "RPBE": [1.27, -12.86, -15.54, -18.22]}, "agreement": "The functionals agree on the sign at 300 °C, where they differ by up to 4.21 eV, or 34% of its mean size."}, "doses": [{"dose": "Ta((CH3)3CN)(N(CH3)2)3", "sum": "Ta((CH3)3CN)(N(CH3)2)3(g) + 7 CN* → TaN(s) + 17/3 CH2CC* + 47/3 H* + 10 N*", "steps": [{"step": "Ta((CH3)3CN)(N(CH3)2)3(g) → Ta((CH3)3CN)(N(CH3)2)3*", "rev-vdW-DF2": [-4.03, 0.0, 3.6, 3.6, 3.5], "r²SCAN+rVV10": [-4.59, 0.0, 3.6, 3.6, 3.5], "optB88-vdW": [-4.31, 0.0, 3.6, 3.6, 3.5], "RPBE": [-1.04, 0.0, 3.6, 2.1, 1.0]}, {"step": "Ta((CH3)3CN)(N(CH3)2)3* → Ta((CH3)3CN)(N(CH3)2)2* + N(CH3)2*", "rev-vdW-DF2": [-1.96, 0.05, 13.0, 13.0, 13.0], "r²SCAN+rVV10": [-2.07, 0.08, 12.7, 12.8, 12.9], "optB88-vdW": [-1.94, 0.04, 13.0, 13.1, 13.1], "RPBE": [-1.86, 0.0, 13.0, 13.1, 13.1], "bonds_at_the_saddle": "Ta–N 2.89 Å", "log10_prefactor": 13.5}, {"step": "Ta((CH3)3CN)(N(CH3)2)2* → Ta((CH3)3CN)(N(CH3)2)* + N(CH3)2*", "rev-vdW-DF2": [-0.06, 0.95, 3.3, 5.1, 6.4], "r²SCAN+rVV10": [0.0, 1.08, 2.0, 4.0, 5.4], "optB88-vdW": [-0.08, 0.93, 3.6, 5.3, 6.5], "RPBE": [-0.22, 0.65, 6.6, 7.8, 8.7], "bonds_at_the_saddle": "Ta–N 3.23 Å", "log10_prefactor": 13.5}, {"step": "Ta((CH3)3CN)(N(CH3)2)* → Ta((CH3)3CN)* + N(CH3)2*", "note": "Its top isn't a converged saddle, but is held where a learned potential's was.", "rev-vdW-DF2": [0.38, 0.6, 7.0, 8.1, 8.8], "r²SCAN+rVV10": [0.4, 0.66, 6.4, 7.6, 8.4], "optB88-vdW": [0.39, 0.67, 6.2, 7.4, 8.3], "RPBE": [0.38, 0.56, 7.5, 8.5, 9.1], "log10_prefactor": 13.4}, {"step": "Ta((CH3)3CN)* → Ta(CH3C(CH2)(CH3)N)* + H*", "rev-vdW-DF2": [-0.99, 0.31, 10.5, 10.9, 11.1], "r²SCAN+rVV10": [-1.06, 0.31, 10.5, 10.9, 11.2], "optB88-vdW": [-0.91, 0.42, 9.3, 9.9, 10.3], "RPBE": [-0.78, 0.49, 8.6, 9.3, 9.8], "bonds_at_the_saddle": "C–H 1.43 Å", "log10_prefactor": 13.6}, {"step": "Ta(CH3C(CH2)(CH3)N)* → Ta* + CH3C(CH2)(CH3)N*", "rev-vdW-DF2": [0.75, 1.16, 0.9, 3.0, 4.4], "r²SCAN+rVV10": [0.86, 1.2, 0.4, 2.6, 4.1], "optB88-vdW": [0.7, 1.14, 1.1, 3.1, 4.6], "RPBE": [0.8, 1.38, -1.5, 1.0, 2.8], "bonds_at_the_saddle": "Ta–N 3.17 Å", "log10_prefactor": 13.2}, {"step": "CH3C(CH2)(CH3)N* → CH3C(CH2)CH3* + N*", "rev-vdW-DF2": [-0.39, 0.71, 6.2, 7.5, 8.4], "r²SCAN+rVV10": [-0.48, 0.76, 5.6, 7.0, 8.0], "optB88-vdW": [-0.35, 0.66, 6.7, 7.9, 8.7], "RPBE": [-0.23, 0.6, 7.3, 8.4, 9.2], "bonds_at_the_saddle": "C–N 2.24 Å", "log10_prefactor": 13.7}, {"step": "CH3C(CH2)CH3* → CH3C(CH2)CH2* + H*", "rev-vdW-DF2": [-0.63, 0.59, 7.7, 8.6, 9.3], "r²SCAN+rVV10": [-0.64, 0.68, 6.7, 7.8, 8.6], "optB88-vdW": [-0.63, 0.6, 7.6, 8.5, 9.2], "RPBE": [-0.52, 0.56, 8.0, 8.9, 9.5], "bonds_at_the_saddle": "C–H 1.60 Å", "log10_prefactor": 13.8}, {"step": "CH3C(CH2)CH2* → tmm* + H*", "rev-vdW-DF2": [-0.83, 0.62, 7.3, 8.3, 9.1], "r²SCAN+rVV10": [-0.91, 0.66, 6.9, 8.0, 8.8], "optB88-vdW": [-0.86, 0.64, 7.1, 8.2, 8.9], "RPBE": [-0.74, 0.67, 6.8, 7.9, 8.7], "bonds_at_the_saddle": "C–H 1.57 Å", "log10_prefactor": 13.8}, {"step": "tmm* → CH2C(CH)CH2* + H*", "rev-vdW-DF2": [-0.26, 0.9, 4.7, 6.1, 7.1], "r²SCAN+rVV10": [-0.29, 0.96, 4.1, 5.6, 6.7], "optB88-vdW": [-0.26, 0.97, 4.0, 5.5, 6.6], "RPBE": [-0.18, 0.95, 4.2, 5.7, 6.8], "bonds_at_the_saddle": "C–H 1.57 Å", "log10_prefactor": 14.1}, {"step": "CH2C(CH)CH2* → CH2C(C)CH2* + H*", "rev-vdW-DF2": [-0.27, 0.8, 5.8, 7.1, 8.0], "r²SCAN+rVV10": [-0.23, 0.91, 4.6, 6.1, 7.2], "optB88-vdW": [-0.28, 0.8, 5.7, 7.1, 8.0], "RPBE": [-0.29, 0.78, 6.0, 7.2, 8.2], "bonds_at_the_saddle": "C–H 1.63 Å", "log10_prefactor": 14.1}, {"step": "CH2C(C)CH2* → CH2CC* + CH2*", "rev-vdW-DF2": [-0.78, -1.4, 1.2, 3.1], "r²SCAN+rVV10": [-0.82, 1.53, -2.0, 0.7, 2.7], "optB88-vdW": [-0.78, 1.41, -0.8, 1.7, 3.5], "RPBE": [-0.74, 1.43, -1.0, 1.5, 3.4], "bonds_at_the_saddle": "C–C 2.35 Å", "log10_prefactor": 14.1}, {"step": "N(CH3)2* → CH3NCH2* + H*", "times": "3", "rev-vdW-DF2": [-1.17, 0.94, 3.9, 5.5, 6.5], "r²SCAN+rVV10": [-1.27, 1.02, 3.2, 4.8, 6.0], "optB88-vdW": [-1.09, 1.0, 3.4, 5.0, 6.1], "RPBE": [-0.79, 1.09, 2.4, 4.2, 5.4], "bonds_at_the_saddle": "C–H 1.78 Å", "log10_prefactor": 13.7}, {"step": "CH3NCH2* → CH3NCH* + H*", "times": "3", "rev-vdW-DF2": [-0.72, 0.47, 8.9, 9.6, 10.1], "r²SCAN+rVV10": [-0.78, 0.53, 8.3, 9.1, 9.7], "optB88-vdW": [-0.72, 0.47, 8.9, 9.6, 10.1], "RPBE": [-0.63, 0.62, 7.4, 8.3, 9.0], "bonds_at_the_saddle": "C–H 1.70 Å", "log10_prefactor": 13.7}, {"step": "CH3NCH* → CH2NCH* + H*", "times": "3", "rev-vdW-DF2": [-0.49, 1.21, 0.9, 2.9, 4.3], "r²SCAN+rVV10": [-0.57, 1.21, 0.9, 2.9, 4.4], "optB88-vdW": [-0.49, 1.29, 0.0, 2.2, 3.7], "RPBE": [-0.3, 1.37, -0.8, 1.5, 3.1], "bonds_at_the_saddle": "C–H 1.44 Å", "log10_prefactor": 13.6}, {"step": "CH2NCH* → CH2NC* + H*", "times": "3", "rev-vdW-DF2": [0.2, 1.22, 1.4, 3.5, 5.0], "r²SCAN+rVV10": [0.31, 1.34, 0.2, 2.5, 4.1], "optB88-vdW": [0.18, 1.21, 1.6, 3.6, 5.1], "RPBE": [0.16, 1.15, 2.3, 4.2, 5.6], "bonds_at_the_saddle": "C–H 1.75 Å", "log10_prefactor": 14.3}, {"step": "CH2NC* → CN* + CH2*", "times": "3", "rev-vdW-DF2": [-0.87, 0.96, 3.8, 5.5, 6.7], "r²SCAN+rVV10": [-0.98, 0.91, 4.3, 5.9, 7.0], "optB88-vdW": [-0.86, 0.91, 4.3, 5.9, 7.1], "RPBE": [-0.82, 1.01, 3.3, 5.1, 6.3], "bonds_at_the_saddle": "N–C 2.11 Å", "log10_prefactor": 13.9}, {"step": "Ta* → Ta(s)", "reaction_energy_eV": {"rev-vdW-DF2": -1.59, "r²SCAN+rVV10": -1.78, "optB88-vdW": -1.56, "RPBE": -1.72}}, {"step": "Ta(s) + N* → TaN(s)", "reaction_energy_eV": {"rev-vdW-DF2": -1.08, "r²SCAN+rVV10": -1.16, "optB88-vdW": -1.04, "RPBE": -0.75}}, {"step": "CN* + H* → HCN*", "times": "10", "rev-vdW-DF2": [0.04, 1.09, 2.1, 4.1, 5.4], "r²SCAN+rVV10": [-0.03, 1.1, 1.9, 3.9, 5.3], "optB88-vdW": [0.06, 1.09, 2.1, 4.0, 5.4], "RPBE": [0.06, 1.11, 1.9, 3.9, 5.3], "bonds_at_the_saddle": "C–H 1.75 Å", "log10_prefactor": 13.6}, {"step": "HCN* → CH* + N*", "times": "10", "rev-vdW-DF2": [-0.38, 2.08, -8.4, -4.6, -1.9], "r²SCAN+rVV10": [-0.41, 2.2, -9.7, -5.6, -2.8], "optB88-vdW": [-0.52, 2.0, -7.6, -3.9, -1.3], "RPBE": [-0.62, 2.03, -7.8, -4.1, -1.5], "bonds_at_the_saddle": "C–N 2.31 Å", "log10_prefactor": 13.7}, {"step": "CH2* + CH* → CH2CH*", "times": "14/3", "rev-vdW-DF2": [0.55, 1.72, -5.7, -2.4, -0.1], "r²SCAN+rVV10": [0.57, 1.85, -7.1, -3.6, -1.1], "optB88-vdW": [0.64, 1.67, -5.2, -2.0, 0.2], "RPBE": [0.74, 1.65, -4.9, -1.8, 0.4], "bonds_at_the_saddle": "C–C 2.55 Å", "log10_prefactor": 12.7}, {"step": "CH2CH* → C2H2* + H*", "times": "14/3", "rev-vdW-DF2": [-0.9, 0.38, 9.9, 10.6, 11.0], "r²SCAN+rVV10": [-0.91, 0.44, 9.3, 10.0, 10.6], "optB88-vdW": [-0.94, 0.33, 10.5, 11.0, 11.4], "RPBE": [-0.94, 0.32, 10.6, 11.1, 11.5], "bonds_at_the_saddle": "C–H 1.74 Å", "log10_prefactor": 13.9}, {"step": "C2H2* → CHC* + H*", "times": "14/3", "rev-vdW-DF2": [0.04, 1.29, 1.2, 3.3, 4.9], "r²SCAN+rVV10": [0.06, 1.4, 0.0, 2.4, 4.0], "optB88-vdW": [0.06, 1.29, 1.2, 3.3, 4.9], "RPBE": [0.17, 1.41, -0.1, 2.3, 4.0], "bonds_at_the_saddle": "C–H 1.88 Å", "log10_prefactor": 14.7}, {"step": "CHC* → C2* + H*", "times": "14/3", "rev-vdW-DF2": [-0.42, 0.94, 4.3, 5.9, 7.0], "r²SCAN+rVV10": [-0.46, 0.95, 4.2, 5.8, 6.9], "optB88-vdW": [-0.46, 0.91, 4.6, 6.1, 7.2], "RPBE": [-0.35, 0.98, 3.8, 5.5, 6.7], "bonds_at_the_saddle": "C–H 1.67 Å", "log10_prefactor": 14.1}, {"step": "CH* + H* → CH2*", "times": "16/3", "rev-vdW-DF2": [0.75, 1.12, 1.4, 3.5, 4.9], "r²SCAN+rVV10": [0.84, 1.21, 0.4, 2.7, 4.2], "optB88-vdW": [0.77, 1.13, 1.2, 3.4, 4.8], "RPBE": [0.71, 1.09, 1.7, 3.7, 5.1], "bonds_at_the_saddle": "C–H 1.66 Å", "log10_prefactor": 13.3}, {"step": "C2* + CH2* → CH2CC*", "times": "14/3", "rev-vdW-DF2": [0.0, 1.45, -2.7, 0.1, 2.0], "r²SCAN+rVV10": [0.1, 1.51, -3.3, -0.5, 1.5], "optB88-vdW": [0.0, 1.4, -2.2, 0.5, 2.3], "RPBE": [-0.12, 1.35, -1.7, 0.9, 2.7], "bonds_at_the_saddle": "C–C 2.32 Å", "log10_prefactor": 12.8}]}, {"dose": "(CH3)2NNH2", "sum": "7 (CH3)2NNH2(g) + 17/3 CH2CC* + 47/3 H* + 10 N* → 8 CH3CCH(g) + 17 NH3(g) + 7 CN*", "steps": [{"step": "(CH3)2NNH2(g) → (CH3)2NNH2*", "times": "7", "rev-vdW-DF2": [-2.06, 0.0, 5.0, 5.0, 4.9], "r²SCAN+rVV10": [-2.3, 0.0, 5.0, 5.0, 4.9], "optB88-vdW": [-2.14, 0.0, 5.0, 5.0, 4.9], "RPBE": [-0.9, 0.0, 5.0, 5.0, 4.9]}, {"step": "(CH3)2NNH2* → N(CH3)2* + NH2*", "times": "7", "rev-vdW-DF2": [-3.23, 0.32, 10.6, 11.2, 11.5], "r²SCAN+rVV10": [-3.41, 0.39, 9.9, 10.5, 11.0], "optB88-vdW": [-3.35, 0.28, 11.1, 11.5, 11.8], "RPBE": [-3.34, 0.32, 10.6, 11.1, 11.5], "bonds_at_the_saddle": "N–N 1.76 Å", "log10_prefactor": 14.0}, {"step": "N(CH3)2* → CH3NCH2* + H*", "times": "7", "values": "as above"}, {"step": "CH3NCH2* → CH3NCH* + H*", "times": "7", "values": "as above"}, {"step": "CH3NCH* → CH2NCH* + H*", "times": "7", "values": "as above"}, {"step": "CH2NCH* → CH2NC* + H*", "times": "7", "values": "as above"}, {"step": "CH2NC* → CN* + CH2*", "times": "7", "values": "as above"}, {"step": "CH2* → CH* + H*", "times": "7/3", "rev-vdW-DF2": [-0.75, 0.37, 9.6, 10.2, 10.6], "r²SCAN+rVV10": [-0.84, 0.37, 9.6, 10.2, 10.6], "optB88-vdW": [-0.77, 0.36, 9.7, 10.3, 10.7], "RPBE": [-0.71, 0.38, 9.5, 10.1, 10.6], "bonds_at_the_saddle": "C–H 1.66 Å", "log10_prefactor": 13.5}, {"step": "CH2* + CH* → CH2CH*", "times": "7/3", "values": "as above"}, {"step": "CH2CH* → C2H2* + H*", "times": "7/3", "values": "as above"}, {"step": "C2H2* → CHC* + H*", "times": "7/3", "values": "as above"}, {"step": "CHC* → C2* + H*", "times": "7/3", "values": "as above"}, {"step": "C2* + CH2* → CH2CC*", "times": "7/3", "values": "as above"}, {"step": "CH2CC* + H* → CH3CC*", "times": "8", "rev-vdW-DF2": [0.78, 1.34, -0.9, 1.6, 3.4], "r²SCAN+rVV10": [0.8, 1.41, -1.6, 1.0, 2.9], "optB88-vdW": [0.84, 1.37, -1.2, 1.3, 3.1], "RPBE": [0.75, 1.29, -0.3, 2.1, 3.8], "bonds_at_the_saddle": "C–H 1.56 Å", "log10_prefactor": 13.4}, {"step": "CH3CC* + H* → CH3CCH*", "times": "8", "rev-vdW-DF2": [0.01, 1.32, 0.0, 2.4, 4.1], "r²SCAN+rVV10": [-0.02, 1.44, -1.3, 1.3, 3.2], "optB88-vdW": [-0.01, 1.28, 0.5, 2.8, 4.5], "RPBE": [-0.01, 1.28, 0.4, 2.7, 4.4], "bonds_at_the_saddle": "C–H 1.87 Å", "log10_prefactor": 14.0}, {"step": "CH3CCH* → CH3CCH(g)", "times": "8", "rev-vdW-DF2": [3.53, 3.53, -19.3, -12.8, -8.3], "r²SCAN+rVV10": [3.88, 3.88, -23.0, -15.9, -10.9], "optB88-vdW": [3.49, 3.49, -18.9, -12.5, -8.0], "RPBE": [2.45, 2.45, -7.9, -3.4, -0.3], "log10_prefactor": 18.2}, {"step": "H* + N* → NH*", "times": "27", "rev-vdW-DF2": [0.04, 1.62, -3.9, -0.9, 1.2], "r²SCAN+rVV10": [0.03, 1.67, -4.3, -1.3, 0.9], "optB88-vdW": [0.07, 1.69, -4.6, -1.5, 0.7], "RPBE": [0.02, 1.64, -4.0, -1.0, 1.1], "bonds_at_the_saddle": "N–H 1.46 Å", "log10_prefactor": 13.4}, {"step": "NH* + H* → NH2*", "times": "10", "rev-vdW-DF2": [0.64, 1.64, -3.9, -1.0, 1.1], "r²SCAN+rVV10": [0.66, 1.69, -4.5, -1.4, 0.8], "optB88-vdW": [0.66, 1.71, -4.8, -1.6, 0.6], "RPBE": [0.55, 1.65, -4.1, -1.1, 1.0], "bonds_at_the_saddle": "N–H 1.44 Å", "log10_prefactor": 13.4}, {"step": "NH2* + NH* → NH3* + N*", "times": "17", "rev-vdW-DF2": [1.19, 1.43, -1.2, 1.3, 3.0], "r²SCAN+rVV10": [1.27, 1.53, -2.2, 0.5, 2.4], "optB88-vdW": [1.19, 1.48, -1.6, 0.9, 2.7], "RPBE": [1.02, 1.41, -0.9, 1.5, 3.2], "bonds_at_the_saddle": "N–H 1.34 Å, N–H 1.34 Å", "log10_prefactor": 13.9}, {"step": "NH3* → NH3(g)", "times": "17", "rev-vdW-DF2": [1.69, 1.69, -1.3, 1.6, 3.6], "r²SCAN+rVV10": [1.84, 1.84, -3.0, 0.2, 2.5], "optB88-vdW": [1.72, 1.72, -1.6, 1.3, 3.4], "RPBE": [1.22, 1.22, 3.7, 5.7, 7.1], "log10_prefactor": 16.4}]}]}, "competing_reactions": {"fastest_steps_of_each_reactant_and_ligand": {"Ta((CH3)3CN)(N(CH3)2)3*": [{"step": "Ta((CH3)3CN)(N(CH3)2)3* → Ta((CH3)3CN)(N(CH3)2)2* + N(CH3)2*", "values": "as above"}, {"step": "Ta((CH3)3CN)(N(CH3)2)3* → Ta((CH3)3CN)(CH3NCH2)(N(CH3)2)2* + H*", "rev-vdW-DF2": [-0.95, 0.29, 11.6, 11.9, 12.1], "r²SCAN+rVV10": [-1.01, 0.27, 11.9, 12.1, 12.3], "optB88-vdW": [-0.9, 0.38, 10.7, 11.2, 11.5], "RPBE": [-0.85, 0.37, 10.9, 11.3, 11.6], "bonds_at_the_saddle": "C–H 1.43 Å", "log10_prefactor": 14.5}, {"step": "Ta((CH3)3CN)(N(CH3)2)3* → Ta(CH3C(CH2)(CH3)N)(N(CH3)2)3* + H*", "rev-vdW-DF2": [-0.73, 0.43, 9.9, 10.4, 10.7], "r²SCAN+rVV10": [-0.82, 0.35, 10.7, 11.0, 11.2], "optB88-vdW": [-0.75, 0.52, 8.9, 9.5, 10.0], "RPBE": [-0.53, 0.68, 7.2, 8.1, 8.8], "bonds_at_the_saddle": "C–H 1.46 Å", "log10_prefactor": 14.1}, {"step": "Ta((CH3)3CN)(N(CH3)2)3* → Ta((CH3)3CN)(N(CH3)2)3(g)", "rev-vdW-DF2": [4.03, 4.03, -19.0, -11.8, -6.7], "r²SCAN+rVV10": [4.59, 4.59, -25.0, -16.7, -10.9], "optB88-vdW": [4.31, 4.31, -22.0, -14.2, -8.8], "RPBE": [1.04, 1.04, 12.8, 13.1, 13.1], "log10_prefactor": 23.7}], "(CH3)2NNH2*": [{"step": "(CH3)2NNH2* → N(CH3)2* + NH2*", "values": "as above"}, {"step": "(CH3)2NNH2* → CH3N(CH3)NH* + H*", "rev-vdW-DF2": [-1.43, 0.42, 9.9, 10.5, 10.8], "r²SCAN+rVV10": [-1.53, 0.43, 9.8, 10.4, 10.7], "optB88-vdW": [-1.44, 0.44, 9.7, 10.2, 10.6], "RPBE": [-1.14, 0.44, 9.7, 10.2, 10.6], "bonds_at_the_saddle": "N–H 1.35 Å", "log10_prefactor": 14.1}, {"step": "(CH3)2NNH2* → (CH3)2NNH2(g)", "rev-vdW-DF2": [2.06, 2.06, -3.0, 0.6, 3.1], "r²SCAN+rVV10": [2.3, 2.3, -5.5, -1.5, 1.3], "optB88-vdW": [2.14, 2.14, -3.9, -0.1, 2.5], "RPBE": [0.9, 0.9, 9.3, 10.8, 11.8], "log10_prefactor": 18.7}], "(CH3)3CN*": [{"step": "(CH3)3CN* → CH3C(CH2)(CH3)N* + H*", "rev-vdW-DF2": [-0.48, 1.1, 1.6, 3.4, 4.7], "r²SCAN+rVV10": [-0.53, 1.16, 1.0, 3.0, 4.3], "optB88-vdW": [-0.47, 1.19, 0.6, 2.6, 4.0], "RPBE": [-0.33, 1.22, 0.3, 2.4, 3.8], "bonds_at_the_saddle": "C–H 1.50 Å", "log10_prefactor": 13.1}], "N(CH3)2*": [{"step": "N(CH3)2* → CH3NCH2* + H*", "values": "as above"}]}, "the_precursor_alone": {"about": "One dose and purge of the precursor on the clean face at 400 °C, in rev-vdW-DF2's simulation.", "gases_given_off_less_taken_up_per_nm2": {"H2(g)": 22, "HCN(g)": 9.3, "Ta((CH3)3CN)(N(CH3)2)3(g)": -3.1, "CH3C(CH2)CH3(g)": 3.0}, "left_on_each_nm2": {"CH2CC*": 2.7, "CH*": 1.5, "C2*": 0.14, "H*": 0.11}, "one_of_its_routes": "Ta((CH3)3CN)(N(CH3)2)3(g) → TaN(s) + CH3C(CH2)CH3(g) + CH2CC* + 3 HCN(g) + 7 H2(g)", "steps": [{"step": "Ta((CH3)3CN)(N(CH3)2)3(g) → Ta((CH3)3CN)(N(CH3)2)3*", "values": "as above"}, {"step": "Ta((CH3)3CN)(N(CH3)2)3* → Ta((CH3)3CN)(N(CH3)2)2* + N(CH3)2*", "values": "as above"}, {"step": "Ta((CH3)3CN)(N(CH3)2)2* → Ta((CH3)3CN)(N(CH3)2)* + N(CH3)2*", "values": "as above"}, {"step": "Ta((CH3)3CN)(N(CH3)2)* → Ta((CH3)3CN)* + N(CH3)2*", "values": "as above"}, {"step": "Ta((CH3)3CN)* → Ta(CH3C(CH2)(CH3)N)* + H*", "values": "as above"}, {"step": "Ta(CH3C(CH2)(CH3)N)* → Ta* + CH3C(CH2)(CH3)N*", "values": "as above"}, {"step": "CH3C(CH2)(CH3)N* → CH3C(CH2)CH3* + N*", "values": "as above"}, {"step": "CH3C(CH2)CH3* → CH3C(CH2)CH3(g)", "rev-vdW-DF2": [1.93, 1.93, -2.0, 1.5, 3.9], "r²SCAN+rVV10": [2.23, 2.23, -5.2, -1.2, 1.7], "optB88-vdW": [1.9, 1.9, -1.7, 1.7, 4.1], "RPBE": [0.57, 0.57, 12.5, 13.1, 13.1], "log10_prefactor": 18.4}, {"step": "N(CH3)2* → CH3NCH2* + H*", "times": "3", "values": "as above"}, {"step": "CH3NCH2* → CH3NCH* + H*", "times": "3", "values": "as above"}, {"step": "CH3NCH* → CH2NCH* + H*", "times": "3", "values": "as above"}, {"step": "CH2NCH* → CH2NC* + H*", "times": "3", "values": "as above"}, {"step": "CH2NC* → CN* + CH2*", "times": "3", "values": "as above"}, {"step": "CH2* → CH* + H*", "values": "as above"}, {"step": "CH2* + CH* → CH2CH*", "values": "as above"}, {"step": "CH2CH* → C2H2* + H*", "values": "as above"}, {"step": "C2H2* → CHC* + H*", "values": "as above"}, {"step": "CHC* → C2* + H*", "values": "as above"}, {"step": "CN* + H* → HCN*", "times": "3", "values": "as above"}, {"step": "HCN* → HCN(g)", "times": "3", "rev-vdW-DF2": [3.3, 3.3, -17.3, -11.3, -7.1], "r²SCAN+rVV10": [3.65, 3.65, -21.1, -14.4, -9.7], "optB88-vdW": [3.25, 3.25, -16.8, -10.9, -6.7], "RPBE": [2.44, 2.44, -8.3, -3.8, -0.7], "log10_prefactor": 17.7}, {"step": "C2* + CH2* → CH2CC*", "values": "as above"}, {"step": "2 H* → H2(g)", "times": "7", "note": "No minimum was found for H2*, whose pieces stand for it.", "rev-vdW-DF2": [1.92, 1.92, -4.5, -1.0, 1.4], "r²SCAN+rVV10": [2.09, 2.09, -6.3, -2.5, 0.2], "optB88-vdW": [1.9, 1.9, -4.3, -0.9, 1.6], "RPBE": [1.61, 1.61, -1.2, 1.7, 3.8], "log10_prefactor": 15.9}, {"step": "Ta* → Ta(s)", "values": "as above"}, {"step": "4/5 Ta(s) + N* → 1/5 Ta4N5(s)", "times": "5/4", "reaction_energy_eV": {"rev-vdW-DF2": -0.67, "r²SCAN+rVV10": -0.7, "optB88-vdW": -0.65, "RPBE": -0.39}}, {"step": "1/3 Ta4N5(s) → 2/3 Ta2N(s) + N*", "times": "3/4", "reaction_energy_eV": {"rev-vdW-DF2": 0.13, "r²SCAN+rVV10": 0.13, "optB88-vdW": 0.16, "RPBE": -0.11}}, {"step": "Ta2N(s) + N* → 2 TaN(s)", "times": "1/2", "reaction_energy_eV": {"rev-vdW-DF2": -0.68, "r²SCAN+rVV10": -0.75, "optB88-vdW": -0.69, "RPBE": -0.36}}]}, "by_thermodynamics": {"about": "Each reactant's most favourable overall reaction by itself or with the film, whatever its rate, among the calculated solids and this network's gases, by rev-vdW-DF2's free energy at 300 °C.", "Ta((CH3)3CN)(N(CH3)2)3": {"reaction": "14 TaN(s) + Ta((CH3)3CN)(N(CH3)2)3(g) → 3 Ta5N6(s) + 13/4 C(s) + 27/4 CH4(g)", "electronic energy, and free energy at 200, 300 and 400 °C with each gas at 1 bar, in eV": {"rev-vdW-DF2": [-6.38, -10.65, -11.39, -12.12], "r²SCAN+rVV10": [-6.6, -10.87, -11.61, -12.34], "optB88-vdW": [-6.59, -10.86, -11.6, -12.33], "RPBE": [-5.68, -9.94, -10.69, -11.41]}, "agreement": "The functionals agree on the sign at 300 °C, where they differ by up to 0.92 eV, or 8% of its mean size."}, "(CH3)2NNH2": {"reaction": "10 TaN(s) + (CH3)2NNH2(g) → 2 Ta5N6(s) + 2 CH4(g)", "electronic energy, and free energy at 200, 300 and 400 °C with each gas at 1 bar, in eV": {"rev-vdW-DF2": [-3.41, -4.39, -4.54, -4.68], "r²SCAN+rVV10": [-3.51, -4.49, -4.64, -4.78], "optB88-vdW": [-3.68, -4.66, -4.81, -4.95], "RPBE": [-3.08, -4.06, -4.2, -4.35]}, "agreement": "The functionals agree on the sign at 300 °C, where they differ by up to 0.61 eV, or 13% of its mean size."}}, "decomposition_in_the_gas": {"method": "Single points in Gaussian bases in our DFT code, on PBE0-D3(BJ) structures, for the single steps that a search with the learned potential OrbMol-v2 found likeliest. Saddles have transition-state theory's rates, and bonds that break without one a ceiling, from rejoining at every collision. The rates are for 10 Pa of the vapour in 100 Pa of N2, and are forward ones alone, so less is lost where the products rejoin. Surfaces, chains and routes of several steps aren't counted, and can be far faster. Against 5 measured rates of silanes' and aluminium alkyls' eliminations at high pressure, the rates were off by a mean factor of 18.1 in ωB97M-V, 19.8 in PBE0-D3(BJ) and 86.0 in r²SCAN-D4. As free-energy barriers, in ωB97M-V, 8 differences between them of over 0.2 eV (0.68 on average) were 29% off, and 100% had the right sign. So ωB97M-V missed our pass mark (tenfold, with differences under 50% off and 85% right in sign). No transition metal's rate was checked, nor the slowing at low pressure. These rates aren't in the simulation.", "Ta((CH3)3CN)(N(CH3)2)3": {"fastest_at_400_°C": "Ta((CH3)3CN)(N(CH3)2)3 → Ta((CH3)3CN)(CH3NCH2)(N(CH3)2) + HN(CH3)2", "log10 of a ceiling on the calculated channels' forward rate per second at 200, 300 and 400 °C": {"ωB97M-V": [-7.6, -3.8, -0.8], "PBE0-D3(BJ)": [-8.4, -4.2, -0.8], "r²SCAN-D4": [-7.3, -3.5, -0.3], "ωB97M(2)": [-7.4, -3.7, -0.9]}}, "(CH3)2NNH2": {"fastest_at_400_°C": "(CH3)2NNH2 → N(CH3)2 + NH2", "log10 of a ceiling on the calculated channels' forward rate per second at 200, 300 and 400 °C": {"ωB97M-V": [-9.6, -4.9, -1.7], "PBE0-D3(BJ)": [-8.5, -4.0, -1.1], "r²SCAN-D4": [-6.3, -2.5, 0.1], "ωB97M(2)": [-10.2, -5.3, -2.0], "CCSD(T)": [-9.4, -4.7, -1.6]}}}}, "simulated_growth": {"about": "Simulated every 25 °C. Growth is the metal's atoms a nm² in the last cycle, and counts from 0.15. It's unlimited, as in chemical vapour deposition, if it's over 30 or if a dose of the precursor by itself still deposits over a quarter as much after 200 to 1,900 s of it, on the shared steps, which lack any traps or routes that this cycle's add. That deposit may then still be changing, by tenfold or more. What one reactant deposits otherwise is named at about that share, and etching is a net loss of the metal. Such rates assume an endless supply of gas. Self-limited growth needn't be saturated, since the cycle may clear the residues that stop a reactant by itself. A window is where growth is self-limited, the metal's share of the deposit is within 9 at.% of the film's, the precursor doesn't go on depositing with its residues, and no foreign solid is named. One is named only if it's favoured at the end of every dose (in unlimited growth, of the precursor's), among the elements and the incomplete set of compounds, nearly all binary, that were calculated. The face also has to hold over one atom a nm² of each of its foreign elements, even if only in whole ligands, so a solid may be favoured within a window too. Of several, the one that gains most for each of its atoms is named, though another may be more stable. Where the cycles swing, and no solid passes that test in all of them, one that passes it in over half of them is named. All four functionals put every checked deposition from a halide, a carbonyl or RuO4 too far uphill, by about half of its enthalpy's mean size, so a lack of growth, or etching, may be false even where they agree.", "doubt": "On a nitride the model has only some of the states through which a real cycle may run, and the metal has to lose its halogens and organic ligands before it joins the film. That can decide the outcome, so a lack of growth may be false. The precursor's carbon has no sink in the model's main runs, so any that stays shuts the face, and limits the growth by assumption. A lack of deposition by the precursor alone, or a window's upper end, is therefore no sign that it's stable. In the other limit, if its carbon can also become graphite with no barrier, which may be too easy, the precursor alone first goes on depositing at 275 °C in rev-vdW-DF2. Only bare C atoms and chains become graphite, so any other fragments can jam the face, and delay that by over 100 K.", "rev-vdW-DF2": {"outcomes": {"50 to 100 °C": "no growth of TaN", "125 to 650 °C": "no growth of TaN, with solid C favoured"}, "°C": [100, 150, 200, 250, 300, 350, 400], "Ta in a cycle": [0, 0, 0, 0, 0, 0, 0], "N in a cycle": [0, 0, 0.0099, 0, 0, 0, 0], "Ta from the precursor alone, with no sink for its carbon": [0, 0, 0.017, 0.0099, 0, 0, 0], "Ta from the precursor alone, if its residues can form solids, and its carbon graphite, with no barrier": [0, 0, 0.017, 0.039, 1.2, 2.5, 5.4], "still_changing_in_the_last_cycle": "200 to 225 °C", "where_the_layer_swings_from_cycle_to_cycle_so_that_the_last_ones'_mean_is_given": "600 to 650 °C", "C left in broken ligands by its first dose": [5.9, 6.2, 6.6, 6.3, 7.5, 8.7, 9.9], "at_400_°C_where_the_cycles_give_no_growth": {"left_on_each_nm2": {"CH2CC*": 5.0, "N*": 3.6}}}, "r²SCAN+rVV10": {"outcomes": {"50 to 100 °C": "no growth of TaN", "125 to 650 °C": "no growth of TaN, with solid C favoured"}, "°C": [100, 150, 200, 250, 300, 350, 400], "Ta in a cycle": [0, 0, 0, 0, 0, 0, 0], "N in a cycle": [0, 0, 0, 0.023, 0, -0.0051, 0], "Ta from the precursor alone, with no sink for its carbon": [0, 0, 0, 0.029, 0.019, 0, 0], "Ta from the precursor alone, if its residues can form solids, and its carbon graphite, with no barrier": [0, 0, 0, 0.029, 0.072, 1.7, 5.1], "still_changing_in_the_last_cycle": "275 °C", "where_the_film_loses_almost_only_N,_which_can't_last": "350 °C", "C left in broken ligands by its first dose": [3.0, 6.5, 6.8, 6.9, 5.7, 8.5, 12], "at_400_°C_where_the_cycles_give_no_growth": {"left_on_each_nm2": {"CH2CC*": 5.0, "N*": 3.6, "H*": 0.064}}}, "optB88-vdW": {"outcomes": {"50 to 100 °C": "no growth of TaN", "125 to 650 °C": "no growth of TaN, with solid C favoured"}, "°C": [100, 150, 200, 250, 300, 350, 400], "Ta in a cycle": [0, 0, 0, 0, 0, 0, 0], "N in a cycle": [0, 0, 0.032, 0, 0, -0.0059, 0], "Ta from the precursor alone, with no sink for its carbon": [0.0067, 0, 0.016, 0.024, 0, 0, 0], "Ta from the precursor alone, if its residues can form solids, and its carbon graphite, with no barrier": [0.0067, 0, 0.016, 0.15, 2.5, 12, 32], "still_changing_in_the_last_cycle": "250 and 325 °C", "where_the_film_loses_almost_only_N,_which_can't_last": "350 °C", "where_the_layer_swings_from_cycle_to_cycle_so_that_the_last_ones'_mean_is_given": "650 °C", "C left in broken ligands by its first dose": [4.8, 6.3, 6.9, 5.2, 9.9, 14, 14], "at_400_°C_where_the_cycles_give_no_growth": {"left_on_each_nm2": {"CH2CC*": 5.0, "N*": 3.6}}}, "RPBE": {"outcomes": {"50 to 75 °C": "no growth of TaN", "100 to 650 °C": "no growth of TaN, with solid C favoured"}, "°C": [100, 150, 200, 250, 300, 350, 400], "Ta in a cycle": [0, 0, 0, 0, 0, 0, 0], "N in a cycle": [0, 0, 0, 0.011, 0.041, 0, 0], "Ta from the precursor alone, with no sink for its carbon": [0, 0, 0, 0, 0, 0, 0], "Ta from the precursor alone, if its residues can form solids, and its carbon graphite, with no barrier": [0, 0, 0, 0, 0, 0, 0], "still_changing_in_the_last_cycle": "250, 425 and 650 °C", "C left in broken ligands by its first dose": [3.7, 5.9, 5.9, 2.9, 2.4, 2.4, 2.4], "at_400_°C_where_the_cycles_give_no_growth": {"left_on_each_nm2": {"N*": 3.6, "C2*": 2.1, "CH2CC*": 1.1, "CH*": 0.6}, "most_limiting_step": "The face is still slowly filling with C, of which the doses remove less than they bring."}}, "rev-vdW-DF2, if every adsorbate crowds every other": {"50 to 150 °C": "no growth of TaN", "175 to 650 °C": "no growth of TaN, with solid C favoured"}}, "one_simulated_cycle": {"about": "Cycle 100 of rev-vdW-DF2's simulation at 400 °C, on each nm². Only the largest amounts are given.", "doses": [{"dose": "Ta((CH3)3CN)(N(CH3)2)3", "gases_given_off_less_taken_up": {}, "left_after_its_purge": {"CH2CC*": 5.0, "N*": 3.6}, "change_in_solids": {}}, {"dose": "(CH3)2NNH2", "gases_given_off_less_taken_up": {"H2(g)": 0.01, "(CH3)2NNH2(g)": -0.0085, "CH3NCH2(g)": 0.0085}, "left_after_its_purge": {"CH2CC*": 5.0, "N*": 3.6}, "change_in_solids": {}}]}, "simulated_window_up_to_400_°C": {"rev-vdW-DF2": "none", "r²SCAN+rVV10": "none", "optB88-vdW": "none", "RPBE": "none", "agreement": "No functional has one.", "rev-vdW-DF2, if every adsorbate crowds every other": "none", "rev-vdW-DF2, if the steps whose tops weren't found have no barrier": "none"}}